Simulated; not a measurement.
{"material": "TaNi2TeSe", "space_group": "Pnma (62)", "method": "Plane-wave PAW DFT in our DFT code, on a perfect, fully ordered crystal, which may really be disordered, or stable only at another pressure or temperature. The main method, r²SCAN, relaxed it at 0 K within its space group, and searched its primitive cell for a lower electronic or magnetic state. Its Fermi surface is in r²SCAN, PBEsol, LAK (the meta-GGA of Lebeda, Aschebrock and Kümmel), HSE06 and r²SCAN with spin–orbit coupling, all from that structure and any moments, with no further search. Spin–orbit coupling is left out unless it's named. The interpolated bands were cut into sheets at a row of energies, for a thermal mean at 295 K, and Chambers's formula was summed over the electrons' semiclassical orbits on them, without magnetic breakdown. Except in any section on phonons, the scattering isn't calculated. Every state is assumed to have either the same mean free path λ or the same relaxation time, whose size then cancels from the weak-field Hall coefficient. The Hall tensors for assumed scattering in r²SCAN, PBEsol, LAK, HSE06 and r²SCAN with spin–orbit coupling, at 295 and 0 K, and any bands' parts of them, come instead from further runs, in which our own code summed the weak-field limit of Chambers's formula over the sheets' triangles, with no orbits. Those sheets were cut at the usual accuracy.", "definitions": "The Hall tensor R is that of E = (R B) × J, and is negative for electrons. Its mean is a third of its trace. The Hall density is 1/|eR|, from that mean, and counts the carriers only for a single round pocket. ρλ is the resistivity times an equal path, and its mean is that of the mean conductivity. The Hall mobility is the size of the mean R over the mean resistivity, so in an anisotropic metal it mixes directions. It's left out where the anisotropy is extreme, or puts it above the mobility for every choice of axes. The ballistic conductance is per area of the named plane. x lies along a, y in the plane of a and b, and z at right angles to both.", "tests": "Our tests, as shares of a Hall tensor's largest component (or of 0.5e-10 m³/C, if that is more), for assumed scattering: in the main method, finer meshes and sheets moved about 4,000 metals' tensors at 0 K by a median 0.3%, about one in 100 by over 10%, and the worst by 56%. Our own sum over the triangles stands in for the orbits where the usual sheets failed, where ρλ differs over tenfold between directions, or where the tensors at 0 and 295 K lie very far apart. In PBEsol, VASP with BoltzTraP2 repeated 131 cells of up to 8 atoms within a median 2.5% for equal paths and 5% for equal times, though a tenth were over about 20% off, and the worst 73%. The finer settings moved the mean transverse magnetoresistance at 100 T nm by a median 0.3% of itself and up to 20%, where it's over 0.001%. HSE06's k-mesh is twice as coarse as the others', and neither it nor the phonons' meshes were tested.", "lab_check": "Our Hall coefficients missed their lab check, which was fixed beforehand for equal paths. In 15 nonmagnetic compounds at room temperature, two of them silicides and none an aluminide, the main method's differed from the measured ones by a median 59%, with one sign wrong, and 5 of 14 elements' signs were wrong too. For equal times the compounds' differed by 57%, with no sign wrong. With the phonons' own scattering they differed by 39%, with no sign wrong, in the 14 that gave a value. Most of the measurements are of films or were read off figures, and three doubtful ones were left out. Other studies of three of our worst misses, which we looked for only afterwards, differ from those used by up to tenfold and lie nearer to ours, so these figures may overstate our errors up to twofold.", "doubts": ["Dispersion may matter to its structure, and was left out, so any weakly bound layers or chains may lie too far apart.", "Some of these results are doubtful; see the notes after them."], "with_the_phonons'_scattering": "Its phonons weren't calculated, so its stability is unchecked too.", "Hall_coefficient_at_295_K_for_assumed_scattering_1e-10_m3_C": {"r²SCAN": {"equal_mean_free_paths": {"field along a": 4.42, "field along b": 0.795, "field along c": 5.63, "mean": 3.62}, "equal_relaxation_times": {"field along a": -1.96, "field along b": 0.237, "field along c": 6.17, "mean": 1.49}}, "PBEsol": {"equal_mean_free_paths": {"field along a": 4.63, "field along b": 0.747, "field along c": 5.42, "mean": 3.6}, "equal_relaxation_times": {"field along a": -0.77, "field along b": 0.042, "field along c": 6.32, "mean": 1.86}}, "LAK": {"equal_mean_free_paths": {"field along a": 4.95, "field along b": 0.454, "field along c": 5.69, "mean": 3.7}, "equal_relaxation_times": {"field along a": -2.88, "field along b": 0.14, "field along c": 6.07, "mean": 1.11}}, "HSE06": {"equal_mean_free_paths": {"field along a": 4.22, "field along b": 0.201, "field along c": 4.25, "mean": 2.89}, "equal_relaxation_times": {"field along a": -1.38, "field along b": -5.6, "field along c": 4.45, "mean": -0.843}}, "r²SCAN with spin–orbit coupling": {"equal_mean_free_paths": {"field along a": 3.53, "field along b": 0.574, "field along c": 5.81, "mean": 3.3}, "equal_relaxation_times": {"field along a": -5.92, "field along b": -2.02, "field along c": 6.4, "mean": -0.512}}}, "its_mean_for_equal_paths": {"sign": "All 5 methods with a value have it positive, though they share that assumption.", "range_across_methods_1e-10_m3_C": 0.81, "as_percent_of_their_mean_size": 24.0, "equal_times_give_the_opposite_sign_in": ["HSE06", "r²SCAN with spin–orbit coupling"]}, "from_that_mean": {"r²SCAN": {"sign": "as of holes", "Hall_density_1e22_per_cm3": 1.73, "Hall_density_per_atom": 0.336}, "PBEsol": {"sign": "as of holes", "Hall_density_1e22_per_cm3": 1.74, "Hall_density_per_atom": 0.337}, "LAK": {"sign": "as of holes", "Hall_density_1e22_per_cm3": 1.69, "Hall_density_per_atom": 0.328}}, "by_band_in_r²SCAN_for_equal_paths": {"about": "The bands near the Fermi level, upwards in energy, but for those with next to no part. Two that a screw axis sticks together on a face of the zone count as one.", "bands": [{"percent_of_the_conductivity": 17.8, "part_of_the_mean_Hall_coefficient_1e-10_m3_C": 0.832}, {"percent_of_the_conductivity": 21.9, "part_of_the_mean_Hall_coefficient_1e-10_m3_C": 1.39}, {"percent_of_the_conductivity": 28.5, "part_of_the_mean_Hall_coefficient_1e-10_m3_C": 0.669}, {"percent_of_the_conductivity": 31.7, "part_of_the_mean_Hall_coefficient_1e-10_m3_C": 0.721}]}, "magnetoresistance": {"about": "The rise of the resistivity in a field, in % and to no finer than 0.001, for equal paths. It depends only on the field times the path. A mean is over fields and currents along x, y and z. These values have no lab check.", "transverse_mean": {"r²SCAN": {"100 T nm": 1.9, "1000 T nm": 46.0}, "PBEsol": {"100 T nm": 1.7, "1000 T nm": 45.0}, "LAK": {"100 T nm": 1.9, "1000 T nm": 46.0}, "HSE06": {"100 T nm": 1.1, "1000 T nm": 36.0}, "r²SCAN with spin–orbit coupling": {"100 T nm": 3.0, "1000 T nm": 72.0}}, "longitudinal_mean": {"r²SCAN": {"100 T nm": 1.4, "1000 T nm": 17.0}, "PBEsol": {"100 T nm": 1.4, "1000 T nm": 18.0}, "LAK": {"100 T nm": 1.2, "1000 T nm": 14.0}, "HSE06": {"100 T nm": 1.4, "1000 T nm": 18.0}, "r²SCAN with spin–orbit coupling": {"100 T nm": 0.9, "1000 T nm": 13.0}}, "in_r²SCAN_at_100_T_nm": {"field along x": {"current along x": 0.052, "current along y": 0.065, "current along z": 2.6}, "field along y": {"current along x": 0.031, "current along y": 0.083, "current along z": 7.0}, "field along z": {"current along x": 0.68, "current along y": 1.2, "current along z": 4.0}}}, "Fermi_surface": {"r²SCAN": {"rho_lambda_1e-16_ohm_m2": {"along a": 12.9, "along b": 16.7, "along c": 588.0, "mean": 21.5}, "mean_speed_1e5_m_s": 3.63, "ballistic_conductance_1e15_S_m2": {"(001)": 0.0528, "(100)": 0.47, "(010)": 0.402, "(110)": 0.416, "(101)": 0.441, "(011)": 0.394, "(111)": 0.41}}, "PBEsol": {"rho_lambda_1e-16_ohm_m2": {"along a": 13.2, "along b": 16.3, "along c": 392.0, "mean": 21.5}, "mean_speed_1e5_m_s": 3.24, "ballistic_conductance_1e15_S_m2": {"(001)": 0.0648, "(100)": 0.464, "(010)": 0.412, "(110)": 0.416, "(101)": 0.435, "(011)": 0.404, "(111)": 0.41}}, "LAK": {"rho_lambda_1e-16_ohm_m2": {"along a": 13.1, "along b": 16.5, "along c": 732.0, "mean": 21.7}, "mean_speed_1e5_m_s": 3.73, "ballistic_conductance_1e15_S_m2": {"(001)": 0.0459, "(100)": 0.464, "(010)": 0.405, "(110)": 0.416, "(101)": 0.434, "(011)": 0.398, "(111)": 0.41}}, "HSE06": {"rho_lambda_1e-16_ohm_m2": {"along a": 13.6, "along b": 15.3, "along c": 1120.0, "mean": 21.4}, "mean_speed_1e5_m_s": 5.17, "ballistic_conductance_1e15_S_m2": {"(001)": 0.0399, "(100)": 0.456, "(010)": 0.428, "(110)": 0.43, "(101)": 0.427, "(011)": 0.419, "(111)": 0.423}}, "r²SCAN with spin–orbit coupling": {"rho_lambda_1e-16_ohm_m2": {"along a": 12.9, "along b": 17.0, "along c": 937.0, "mean": 21.8}, "mean_speed_1e5_m_s": 3.49, "ballistic_conductance_1e15_S_m2": {"(001)": 0.0418, "(100)": 0.467, "(010)": 0.398, "(110)": 0.408, "(101)": 0.437, "(011)": 0.391, "(111)": 0.401}}}, "at_0_K": {"Hall_coefficient_1e-10_m3_C": {"r²SCAN": {"equal_mean_free_paths": {"field along a": 4.34, "field along b": 0.732, "field along c": 5.77, "mean": 3.61}, "equal_relaxation_times": {"field along a": -1.42, "field along b": 1.27, "field along c": 6.19, "mean": 2.01}}}, "largest_change_of_a_component_with_finer_meshes_and_sheets_in_r²SCAN": {"equal_mean_free_paths": {"1e-10_m3_C": 0.017, "percent_of_the_largest_component": 0.3}, "equal_relaxation_times": {"1e-10_m3_C": 0.012, "percent_of_the_largest_component": 0.2}}}, "copper_calculated_likewise": {"Hall_coefficient_at_295_K_1e-10_m3_C": {"with_the_phonons'_scattering": {"r²SCAN": -0.399, "PBEsol": -0.389, "RPBE": -0.477}, "equal_mean_free_paths": {"r²SCAN": -0.357, "PBEsol": -0.358, "LAK": -0.35, "HSE06": -0.375}, "equal_relaxation_times": {"r²SCAN": -0.452, "PBEsol": -0.453, "LAK": -0.444, "HSE06": -0.472}}, "transverse_magnetoresistance_at_100_T_nm_percent": {"r²SCAN": 0.027, "PBEsol": 0.027, "LAK": 0.027, "HSE06": 0.028}}, "structure_in_r²SCAN": {"conventional_cell": {"lengths_A": [6.4707, 3.4899, 17.2203], "angles_deg": [90.0, 90.0, 90.0]}, "primitive_vectors_A": [[6.4707, 0.0, 0.0], [0.0, 3.4899, 0.0], [0.0, 0.0, 17.2203]], "fractional_sites": [["Ni", 0.0949, 0.25, 0.1835], ["Ni", 0.4051, 0.75, 0.6835], ["Ni", 0.9051, 0.75, 0.8165], ["Ni", 0.5949, 0.25, 0.3165], ["Ni", 0.2094, 0.25, 0.3168], ["Ni", 0.2906, 0.75, 0.8168], ["Ni", 0.7906, 0.75, 0.6832], ["Ni", 0.7094, 0.25, 0.1832], ["Ta", 0.0979, 0.25, 0.724], ["Ta", 0.4021, 0.75, 0.224], ["Ta", 0.9021, 0.75, 0.276], ["Ta", 0.5979, 0.25, 0.776], ["Te", 0.0979, 0.25, 0.8963], ["Te", 0.4021, 0.75, 0.3963], ["Te", 0.9021, 0.75, 0.1037], ["Te", 0.5979, 0.25, 0.6037], ["Se", 0.4022, 0.25, 0.1086], ["Se", 0.0978, 0.75, 0.6086], ["Se", 0.5978, 0.75, 0.8914], ["Se", 0.9022, 0.25, 0.3914]]}, "notes_on_the_results": {"doubts": ["In HSE06 the program warned of a possible lower state, with a gap or unpaired spins, though true metals can get that warning too. None was searched for.", "For a field along at least one axis, the Hall coefficient's sign depends on the scattering.", "In r²SCAN its ρλ differs 46-fold between directions, so a polycrystal's Hall coefficient can lie far from this mean.", "In r²SCAN, PBEsol, LAK, HSE06 and r²SCAN with spin–orbit coupling it conducts so poorly in some direction that the Hall components with the current or the Hall voltage along it, and so their mean, may be numerically unsure."]}, "run_times": ["relaxation of the crystal in our DFT code, with no result as it ran out of memory: 858 s on 32 vCPUs (AMD EPYC 9755).", "relaxation of the crystal in our DFT code, with no result as it ran out of memory: 1,073 s on 60 vCPUs (Intel Xeon).", "r²SCAN relaxation of the crystal, with a search for lower electronic states, in our DFT code (20 atoms): 138 s on 32 vCPUs (AMD EPYC).", "r²SCAN Fermi sheets at 295 K, with their orbits in a magnetic field, in our DFT code (20 atoms): 480 s on 16 vCPUs (Intel Xeon).", "r²SCAN Fermi sheets at 0 K, with their orbits in a magnetic field, in our DFT code, 2 runs (20 atoms): 215 to 237 s each on 16 vCPUs (AMD EPYC 9755, Intel Xeon).", "PBEsol Fermi sheets at 295 K, with their orbits in a magnetic field, in our DFT code (20 atoms): 588 s on 16 vCPUs (Intel Xeon).", "LAK Fermi sheets at 295 K, with their orbits in a magnetic field, in our DFT code (20 atoms): 239 s on 16 vCPUs (AMD EPYC).", "HSE06 Fermi sheets at 295 K, with their orbits in a magnetic field, in our DFT code (20 atoms): 964 s on 16 vCPUs (Intel Xeon).", "r²SCAN with spin–orbit coupling Fermi sheets at 295 K, with their orbits in a magnetic field, in our DFT code (20 atoms): 502 s on 16 vCPUs (AMD EPYC).", "r²SCAN Fermi sheets at 295 K, for the sum over their triangles, in our DFT code (20 atoms): 540 s on 16 vCPUs (Intel Xeon).", "PBEsol Fermi sheets at 295 K, for the sum over their triangles, in our DFT code (20 atoms): 368 s on 16 vCPUs (AMD EPYC).", "LAK Fermi sheets at 295 K, for the sum over their triangles, in our DFT code (20 atoms): 643 s on 16 vCPUs (Intel Xeon).", "HSE06 Fermi sheets at 295 K, for the sum over their triangles, in our DFT code (20 atoms): 1,766 s on 16 vCPUs (AMD EPYC).", "r²SCAN with spin–orbit coupling Fermi sheets at 295 K, for the sum over their triangles, in our DFT code, in which at least one calculation stopped for want of memory: 358 s on 16 vCPUs (Intel Xeon).", "r²SCAN with spin–orbit coupling Fermi sheets at 295 K, for the sum over their triangles, in our DFT code (20 atoms): 886 s on 32 vCPUs (AMD EPYC).", "r²SCAN Fermi sheets at 0 K, for the sum over their triangles, in our DFT code (20 atoms): 265 s on 16 vCPUs (Intel Xeon)."]}